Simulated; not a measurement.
{"formula": "PtSi", "space_group": "P4/nmm", "property": "orbital make-up of the electronic states", "method": {"name": "r²SCAN, with Löwdin's projections of the states", "program": "our DFT code", "known_error": "In our tests on 61 crystals, our DFT code and VASP agreed within 0.05 eV on a centre and 1 point on a share nine times in ten, but another choice of orbitals often changes a share by 10 to 60% of itself, and typically moves a centre by 0.1 eV, or by 0.3 for an early metal's d and 0.7 for a metal's p."}, "notes": ["Our DFT code projects the states on free atoms' orbitals, made orthogonal by Löwdin's method, and our own script averages over energy, so counts and shares are approximate.", "A shell's centre is the mean energy of the middle 80% of its filled states, over all its element's atoms, and its marks are the means around their 10% and 90% points. Its count includes its share of the bonds, so a formally empty shell has one too.", "Energies are from the Fermi level, and states are counted down to −12 eV, or −17 for Si 3p. A shell may have gaps between its marks, so its centre is a mean and needn't be a level. Weight in a distant band can pull a mark far out, and the centre too.", "Densities of states are of both spins, and are converged to about 5%, except beside narrow peaks and in dips. Those at the Fermi level are averaged over about 0.1 eV, so beside a steep edge they take in its tail.", "The rest of the states lies in shells that aren't named, such as most elements' outer s, or in no orbital, as between the atoms. Most metals' empty p shells aren't projected on, so their neighbours' counts and shares take in part of that weight.", "These states are calculated without spin–orbit coupling, which would split Pt 5d."], "structure": {"origin_choice": 2, "cell": {"a": 3.43, "c": 4.937}, "sites": [["Pt", "2c", 0.25, 0.25, 0.1783], ["Si", "2c", 0.25, 0.25, 0.6674]], "relaxed_in": "r²SCAN", "starting_structure": "a calculated one from the Alexandria database"}, "values": {"filled_shells": {"Pt 5d": {"electrons_per_atom": 8.9, "centre_eV": -5.14, "lower_mark_eV": -7.8, "upper_mark_eV": -2.9}, "Si 3p": {"electrons_per_atom": 2.7, "centre_eV": -5.62, "lower_mark_eV": -9.9, "upper_mark_eV": -1.7}}, "states_at_the_fermi_level_per_eV_per_atom": 0.12, "mean_states_per_eV_per_atom_in_ranges_from_the_fermi_level": {"−1.5 to 0 eV": 0.14, "−0.3 to 0 eV": 0.11, "0 to 0.3 eV": 0.14, "0 to 1.5 eV": 0.35}, "shares_at_the_fermi_level_percent": {"Si 3p": 43, "Pt 5d": 28, "the rest": 29}, "states_at_the_fermi_level_per_eV_per_atom_of_its_element": {"Pt 5d": 0.064, "Si 3p": 0.1}}, "ground_state": {"method": "r²SCAN", "program": "our DFT code", "energy_above_hull_meV_per_atom": 71, "magnetic_order": "none"}, "notes_on_the_results": {"notes": ["Within 1.5 eV of the Fermi level the density of states, per eV and atom and averaged over about 0.1 eV, is highest (0.65) at the upper end of that range. Within 1.5 eV of the Fermi level it is lowest (0.11) at −0.10 eV.", "The remaining notes are on the crystal's structure and ground state.", "The crystal lies 71 meV per atom above another structure of this formula, a measured one (COD 2106969) in space group Pnma."]}, "run_times": {"this_property": ["Our DFT code, r²SCAN single point with density of states (4 atoms, 700 k-points, 4,693-point k-mesh for the density of states): 9 s on 4 vCPUs (AMD EPYC)."]}}